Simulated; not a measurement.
{"formula": "Rh2S3", "space_group": "R-3", "property": "Bader charges", "method": {"name": "r²SCAN, with Bader's analysis of the density", "program": "our DFT code", "known_error": "In our tests on over 100 crystals, our DFT code's and VASP's mean charges of an element differed by 0.01 e in the median, and by about 0.3 e at most, in perchlorates, where our DFT code's match a calculation with all the electrons."}, "notes": ["A Bader charge is not an oxidation state: in a salt it's usually smaller, and in an alloy it also counts how the atoms share the space.", "Our own script averages the atoms' charges, and gives any maximum of the density on a bond between two like atoms of a non-metal or metalloid to those atoms."], "caution": "The crystal's structure or ground state is in some doubt; see the notes after the results.", "values": {"mean_charges_e": {"Rh": 0.62, "S": -0.41}, "mean_basin_volumes_Å3": {"Rh": 14.2, "S": 19.5}}, "structure": {"cell": {"a": 6.055, "c": 16.416}, "sites": [["Rh", "3a", 0, 0, 0], ["Rh", "3b", 0, 0, 0.5], ["Rh", "6c", 0, 0, 0.1819], ["S", "18f", 0.0127, 0.3138, 0.0921]], "relaxed_in": "r²SCAN", "starting_structure": "a calculated one from the Alexandria database"}, "ground_state": {"method": "r²SCAN", "program": "our DFT code", "energy_above_hull_meV_per_atom": 72, "magnetic_order": "none"}, "notes_on_the_results": {"notes": ["The remaining notes are on the crystal's structure and ground state.", "The crystal lies 72 meV per atom above another structure of this formula, a measured one (COD 9007492) in space group Pbcn.", "In r²SCAN, a gap as narrow as this crystal's is often half the real one, or less."]}, "run_times": {"this_property": ["Our DFT code, r²SCAN single point with Bader charges (10 atoms, 6×6×6 k-mesh): 30 s on 4 vCPUs (Intel Xeon)."]}}